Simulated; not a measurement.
{"formula": "Na3Nd2TmTe6", "space_group": "C2/m", "property": "effective masses", "method": {"name": "r²SCAN+rVV10 without spin–orbit coupling or phonons, as the bare bands' conductivity masses, averaged over each edge's carriers at 300 K", "program": "Our DFT code and BoltzTraP2 26.3.1", "known_error": "We have no test with 4f electrons in the core, and in our tests against HSE06 with spin–orbit coupling, r²SCAN's mean masses were 8% off for the electrons of 12 semiconductors and 13% off for the holes of nine, which were mostly too light."}, "notes": ["A carrier's mass is the harmonic mean over directions.", "The distance to the next band is the least at one k-point, among the states within 0.1 eV of the edge.", "Spin–orbit coupling on its heavy atoms can change the masses markedly.", "Real 4f levels, which are left out, can lie within the gap, and then take the place of a band edge.", "Coordinates of k are in the reciprocal axes of the conventional cell.", "The remaining notes are on the crystal's structure and ground state.", "Nd and Tm are calculated as trivalent, with their 4f electrons held in the core, so those moments and levels are left out. Their PAW files are pslibrary's, regenerated with an added f projector that was set by agreement with VASP.", "Tm's empty 4f level may really lie below the conduction band, and narrow the gap.", "The gap in r²SCAN+rVV10 is typically 20 to 30% too narrow, by our tests.", "With spin–orbit coupling a gap in r²SCAN+rVV10 is usually too narrow, so it needn't be nearer the real one than the gap without.", "The ground state's values with spin–orbit coupling are our DFT code's without it, plus the changes that VASP finds in r²SCAN, since our DFT code can't add it with our PAW files that hold 4f electrons in the core."], "caution": "The crystal's structure or ground state is in some doubt; see the notes after the results.", "structure": {"cell": {"a": 7.723, "b": 13.376, "c": 7.865, "beta": 109.14}, "sites": [["Na", "2a", 0, 0, 0], ["Na", "4g", 0, 0.3299, 0], ["Nd", "4h", 0, 0.1661, 0.5], ["Tm", "2d", 0, 0.5, 0.5], ["Te", "4i", 0.2576, 0, 0.7395], ["Te", "8j", 0.2411, 0.3385, 0.7393]], "relaxed_in": "r²SCAN+rVV10", "starting_structure": "a calculated one from the Alexandria database"}, "values": {"electron_mass_mₑ": 0.45, "electron_masses_by_direction_mₑ": {"along b": 0.4, "along a": 0.41, "normal to the ab plane": 0.6}, "electron_density_of_states_mass_mₑ": 1.2, "effective_density_of_conduction_states_at_300_K_per_cm3": 3.4e+19, "conduction_bottom_at": "zone-boundary point k = (0, 1, 0)", "distance_to_the_next_conduction_band_eV": 0.25, "hole_mass_mₑ": 0.57, "hole_masses_by_direction_mₑ": {"along a": 0.42, "along b": 0.42, "normal to the ab plane": 2.0}, "hole_density_of_states_mass_mₑ": 1.1, "effective_density_of_valence_states_at_300_K_per_cm3": 2.7e+19, "valence_top_at": "Γ", "distance_to_the_next_valence_band_eV": 0.0}, "ground_state": {"method": "r²SCAN+rVV10", "program": "our DFT code", "energy_above_hull_meV_per_atom": 4, "magnetic_order_without_4f_moments": "none"}, "notes_on_the_results": {"notes": ["Two bands meet at the valence top, to within 5 meV.", "The remaining notes are on the crystal's structure and ground state.", "The ground state's band edges weren't searched for again with spin–orbit coupling, so its gap with that may be too wide."]}, "run_times": {"this_property": ["Our DFT code, r²SCAN+rVV10 single point with band energies, 6 runs (12 atoms, 3×3×3 k-mesh): from 10 s (bands at 284 k-points) to 32 s (bands at 320 k-points) on 16 vCPUs, summing to 1.9 min.", "BoltzTraP2, band interpolation and Boltzmann transport (12 atoms, 6 bands, 815 irreducible k-points): 32 s on 4 vCPUs (AMD EPYC).", "Together these used 33 vCPU-minutes."]}}